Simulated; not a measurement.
{"film": "amorphous In–Ga oxide (In:Ga = 1:5)", "defect": "one added H", "method": "Plane-wave PAW DFT in VASP 6.6.1, with the potentials In_d, Ga_d_GW, Zn, O and H, at 450 eV, in a periodic amorphous cell of about 72 metal atoms, made self-consistent at the one k-point (¼, ¼, ¼). Each run begins with a rough one in PBEsol, which in a charged cell gives a BRMIX warning, as it starts from neutral atoms. Every run is a single point at a structure that r²SCAN relaxed in our DFT code, in a cell that a learned potential had quenched. A defect's structure is a minimum from a search about one site. It needn't be the lowest there, nor its charge the stable one. The cell has one defect for about 100 O, and a uniform background cancels any charge. Its O are matched to the perfect film's by the least movement, which also names any vacant site, and a distance from the defect is from the nearest of that site and its H. r²SCAN and LAK are meta-GGAs, and HSE06 is a screened hybrid. A shift is a core electron's binding energy, as XPS sees it, less its element's mean in the perfect cell. An initial-state shift has no hole, and is that of the depth of r²SCAN's 1s level, for the metals too. A shift with the hole comes from the cost in total energy of taking an electron from one atom's O 1s, In 3d, Ga 2p or Zn 2p shell and out of the cell, while the valence electrons relax, without spin, and the atoms and the other core electrons are held. That cost less the 1s level's depth is set against its mean over eight O, or two atoms of that metal, drawn at random from the perfect cell, and the difference is added to the initial-state shift. A defect's cell is aligned with the perfect one on the levels of the half of the atoms that lie furthest from the defect. The atoms described are any hydroxyl's O, the nearest metal to any H on metal and, where electrons are trapped, the nearby metal or pair of metals whose spheres gain most s electrons in r²SCAN. Beside an H, those must also match the metals that hold the electrons in our DFT code. If that leaves no O or no metal, the most changed one is added, which is that within 4 Å whose 1s level the defect moves most, up or down. In, Ga and Zn count as bonded to O within 2.65, 2.35 and 2.5 Å, and to H within 2.45, 2.2 and 2.25, and H to O within 1.3.", "film's_making": "The film is modelled by 8 cubic, periodic and stoichiometric cells of 180 atoms, with no surface and no hydrogen of their own. A learned potential cooled each from a melt, at 10 K/ps from 1,900 to 700 K, at no pressure. r²SCAN relaxed the cells to zero pressure, though a cube keeps a shear stress of about 1 GPa, and aged them: it put a vacancy (neutral, and +2) or a proton at each O, or a hydride beside each metal atom, relaxed, undid that and relaxed again, and kept any form that was over 0.04 eV lower with no O–O or metal–metal bond. A wider search can still find lower ones. A sputtered or ALD film isn't made so, and its structure may differ.", "known_errors": "An initial-state shift can have the wrong sign beside a defect: in our first 450 or so defects, r²SCAN's hole added 0.4 to 1.0 eV at a hydroxyl, and took 0.3 to 1.0 eV from a metal with trapped electrons, 0.2 ± 0.1 from a hydride's metal and 0.1 ± 0.2 from an O beside a vacancy. Beside a charged defect that was alone, with no free carriers, the shifts would be roughly 0.2 eV higher for each positive charge and lower for each negative one, which can be 100% of them, and that isn't added. The few drawn atoms leave the zero of the shifts with a hole unsure by about 0.04 eV, or 8% of a shift of 0.5 eV. In five defects' cells, a cutoff of 600 eV or four k-points moved r²SCAN's shifts by at most 0.01 eV, or 2% of their mean size. Between gases, such shifts were within about 5% of those of PySCF with all electrons, though each metal had only two or three gases. No larger cell was tried, and no second code has repeated a film.", "lab_check": "Against hydroxyls' measured O 1s shifts in eight crystalline hydroxides and oxyhydroxides, r²SCAN's were 14% (0.16 eV) off on average, mostly too small, which passes our bar of 25%. LAK's and HSE06's were 12% off. In amorphous InGaZnO₄, ZnGa₂O₄ and ZnAl₂O₄, seven separations of O 1s from a metal's line, less the same in that metal's own oxide, were 92% (0.23 eV) off in r²SCAN, which misses that bar, though the sources themselves scatter by 0.1 to 0.3 eV. The shifts of metal–metal bonds in GaSe and InSe had the right sign and were 33% too small, but are too few for a test. No shift at a vacancy or a hydride was checked.", "series": "XPS shifts: added H atoms in amorphous In–Ga oxide (In:Ga = 1:5)", "cell": {"name": "cell 2, site 177", "atoms_with_no_defect": "In12 Ga60 O108", "side_Å": 12.98, "film's_density_g/cm³": 5.5}, "charge": "−1", "hydrogen_is": "H on metal", "atoms_within_4_Å_of_the_defect_or_described_below,_by_their_numbers_in_this_cell,_xyz_in_Å": "H 180: 0.00 0.00 0.00; Ga 13: -1.05 -1.15 0.36; In 10: 0.78 -0.52 -2.29; O 108: -0.60 -1.96 -1.40; O 104: -0.14 1.49 -2.05; O 136: -1.83 0.03 1.76; O 139: -0.02 -2.29 1.59; O 80: 2.45 -0.71 1.19; O 177: 0.82 1.69 2.30; Ga 65: -1.03 1.61 2.34; O 173: 2.48 0.87 -1.54; Ga 59: 1.40 2.35 -1.62; O 96: -3.06 0.71 -0.94; Ga 23: 1.86 -2.39 1.66; O 156: 2.13 -2.09 -1.74; O 85: -2.70 -2.17 0.44; Ga 27: 2.30 0.53 2.61; O 114: -1.95 2.79 1.14; In 3: 0.79 -3.49 -1.07; In 6: 3.86 0.24 -0.06; O 89: 1.36 3.66 -0.35; Ga 51: -3.12 2.40 -0.22", "about_this_form": ["This form came from a search for H on metal, which usually isn't the lowest at this charge: in r²SCAN a hydroxyl beside a metal–metal bond is often lower."], "atoms": [{"line": "O 1s of atom 136", "is": "the most changed O within 4 Å", "neighbours_(and_how_many_O_each_metal_has)": "Ga at 1.87 Å (4 O), Ga at 1.87 Å (5 O), Ga at 1.99 Å (4 O)", "from_the_defect_Å": 2.54, "in_the_perfect_film": "Ga at 1.85 Å (4 O), Ga at 1.92 Å (5 O), Ga at 1.94 Å (4 O)", "moved_from_there_Å": 0.11, "initial-state_shift_in_r²SCAN_eV": -0.49, "of_which_the_change_from_the_perfect_film_eV": -0.7, "shift_with_the_hole_eV": {"r²SCAN": -0.52, "LAK": -0.53, "HSE06": -0.53}}, {"line": "Ga 2p of atom 13", "is": "the nearest metal to an H on metal", "neighbours": "O at 1.94, 1.96, 1.99 and 1.99 Å; H at 1.60 Å; nearest metal Ga at 2.96 Å", "from_the_defect_Å": 1.6, "in_the_perfect_film": "O at 1.79, 1.85, 1.85 and 1.89 Å; nearest metal Ga at 2.93 Å", "moved_from_there_Å": 0.33, "initial-state_shift_in_r²SCAN_eV": -0.39, "of_which_the_change_from_the_perfect_film_eV": -0.47, "shift_with_the_hole_eV": {"r²SCAN": -0.55, "LAK": -0.56, "HSE06": -0.6}}], "other_atoms_within_4_Å": {"columns": "the atom (and its neighbours), its distance from the defect in Å, its initial-state shift in r²SCAN, and the change in that from the perfect film, in eV", "rows": ["In 10 (6 O) 2.47 -0.18 0.13", "O 108 (In3Ga, was In2Ga) 2.48 -0.59 -0.53", "O 104 (InGa2) 2.54 -0.16 -0.07", "O 139 (Ga3) 2.79 0.45 -0.21", "O 80 (InGa2) 2.81 -0.11 -0.12", "O 177 (InGa2) 2.96 -0.42 -0.06", "Ga 65 (5 O) 3.03 -0.15 -0.17", "O 173 (In3Ga) 3.05 -0.15 -0.05", "Ga 59 (4 O) 3.18 -0.24 -0.01", "O 96 (Ga3) 3.28 -0.28 0.03", "Ga 23 (4 O) 3.45 -0.06 -0.10", "O 156 (In2Ga) 3.45 -0.59 0.05", "O 85 (Ga3) 3.49 -0.66 -0.33", "Ga 27 (6 O) 3.52 -0.16 -0.02", "O 114 (Ga3) 3.59 -0.35 -0.09", "In 3 (5 O) 3.74 -0.21 -0.10", "In 6 (6 O) 3.87 0.08 -0.03", "O 89 (InGa2) 3.92 0.59 -0.02", "Ga 51 (4 O) 3.94 -0.34 -0.02"]}, "initial-state_shifts_in_r²SCAN_of_the_cell's_108_O": {"mean_change_from_the_perfect_film_of_the_12_within_4_Å_eV": -0.18, "greatest_eV": {"here": 1.15, "at_the_same_sites_in_the_perfect_film": 1.13}, "number_over_+0.8_eV": {"here": 2, "at_the_same_sites_in_the_perfect_film": 2}}, "rough_addition_to_the_shifts_beside_the_defect_if_it_were_alone,_with_no_background_or_free_carriers,_as_a_point_charge_in_the_film's_calculated_static_permittivity_eV": -0.22, "mean_seconds_for_one_hole_on_16_vCPUs,_with_the_last_two_starting_from_r²SCAN's_orbitals": {"the start in PBEsol": 237, "r²SCAN": 385, "LAK": 430, "HSE06": 2521}, "run_times": ["r²SCAN ground state, with core levels and field gradients, in VASP, 2 runs (180 to 181 atoms): 622 to 778 s each on 16 vCPUs (AMD EPYC, Intel Xeon).", "single points with a core hole in r²SCAN, then LAK, then HSE06, in VASP, 2 runs (181 atoms): 2,661 to 4,489 s each on 16 vCPUs (AMD EPYC, Intel Xeon).", "LAK ground state, with core levels and field gradients, in VASP (181 atoms): 1,089 s on 16 vCPUs (AMD EPYC).", "HSE06 ground state, with core levels and field gradients, in VASP (181 atoms): 5,350 s on 16 vCPUs (Intel Xeon)."]}